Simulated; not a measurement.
{"formula": "InGa2F9", "space_group": "P321", "property": "refractive index and optical absorption", "method": {"name": "r²SCAN by independent particles, moved to HSE06's gap, without excitons, local fields, phonons or spin–orbit coupling", "program": "dft", "known_error": "In our tests on 54 crystals with direct gaps over 1.2 eV, it missed the refractive index measured below the gap by 3% on average, while Abbe numbers were about a quarter too high, and absorption near the edge was often only half the measured."}, "notes": ["The onsets rest on HSE06's gap, which is too narrow in such halides, and leave out excitons, which lower a real edge and so take back part of that error. In our tests on five, that gap lay from 1.5 eV under the measured edge of absorption to 0.3 above it.", "The remaining notes are on the crystal's structure and ground state.", "The gap of a halide in r²SCAN is typically 25 to 35% too narrow, by our tests."], "structure": {"cell": {"a": 5.001, "c": 7.007}, "sites": [["In", "1a", 0, 0, 0], ["Ga", "2d", "1/3", "2/3", 0.3469], ["F", "3f", 0.6174, 0, 0.5], ["F", "6g", 0.0504, 0.3457, 0.1871]], "relaxed_in": "r²SCAN", "starting_structure": "a calculated one, made by putting other elements into a structure from the Materials Project or the Crystallography Open Database and relaxing it with the learned potential PET-OMat"}, "values": {"refractive_index_at_long_wavelengths": 1.46, "electronic_permittivity": 2.13, "refractive_index_at_589_nm": 1.47, "refractive_index_at_589_nm_by_polarisation": {"across c": 1.46, "along c": 1.48}, "birefringence_at_long_wavelengths": 0.011, "birefringence_at_589_nm": 0.012, "abbe_number": 86, "onset_of_direct_absorption_at_1_per_μm_eV": 7.24, "onset_above_band_gap_eV": 0.33, "onset_of_direct_absorption_at_10_per_μm_eV": 7.72, "direct_absorption_at_589_nm_per_μm": 0, "efficiency_of_an_ideal_solar_cell_0.5_μm_thick_by_direct_absorption_percent": 0.0}, "ground_state": {"method": "r²SCAN", "program": "dft", "energy_above_hull_meV_per_atom": 25, "magnetic_order": "none"}, "notes_on_the_results": {"notes": ["Every transition is moved up by 1.50 eV, which makes the least direct gap 7.00 eV, as in HSE06. The band gap in HSE06 is 6.91 eV, and without phonons nothing is absorbed between the two.", "The transition across r²SCAN's least direct gap, at Γ, is weak: its Kane energy 2|p|²/m is 0.02 eV, as a mean over polarisations (0.04 across c and 0.00 along c). That is summed over the 2 transitions within about 0.03 eV of the lowest. The first transition at that point whose mean Kane energy is 1 eV or more lies 0.27 eV higher.", "Some polarisation reaches 1 per μm at 7.19 eV, and at 7.32 eV all of them do, a spread of 0.14 eV. By axis, it is first reached at 7.19 eV across c and 7.32 eV along c.", "Up to 14 eV, the mean ε₂, smoothed, has peaks of 0.92 at 9.2 eV and 1.3 at 11.0 eV."]}, "run_times": {"this_property": ["HSE06 single point with band energies (12 atoms, 36 k-points, bands at 3 k-points): 19 s on 16 vCPUs (AMD EPYC).", "r²SCAN single point with independent-particle optics, 2 runs (12 atoms, 144 k-points): 15 s (1 k-point for the optics, 25 empty bands) and 13 min (37 empty bands) on 4 vCPUs (AMD EPYC).", "Together these used 57 vCPU-minutes."]}}